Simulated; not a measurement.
{"formula": "RbInO", "space_group": "C2/m", "property": "refractive index and optical absorption", "method": {"name": "r²SCAN+rVV10 by independent particles, moved to HSE06's gap, without excitons, local fields, phonons or spin–orbit coupling", "program": "dft", "known_error": "In our tests on 54 crystals with direct gaps over 1.2 eV, it missed the refractive index measured below the gap by 3% on average, while Abbe numbers were about a quarter too high, and absorption near the edge was often only half the measured."}, "notes": ["The onsets share the error of HSE06's gap. In our tests on 31 oxides and halides of Zn, Cd, Ga, In, Ge, Sn or Sb, HSE06's gap was nearly always narrower than the measured one, by 0.55 eV on average.", "Coordinates of k are in the reciprocal axes of the conventional cell.", "The remaining notes are on the crystal's structure and ground state.", "The gap of an oxide of Zn, Cd, In or tetravalent Sn in r²SCAN+rVV10 is often half the real one."], "caution": "Some of these results are doubtful; see the notes after them.", "structure": {"cell": {"a": 13.626, "b": 3.505, "c": 6.39, "beta": 106.61}, "sites": [["Rb", "4i", 0.117, 0, 0.339], ["In", "4i", 0.3494, 0, 0.1455], ["O", "4i", 0.249, 0, 0.8063]], "relaxed_in": "r²SCAN+rVV10", "starting_structure": "a calculated one, made by putting other elements into a structure from the Materials Project or the Crystallography Open Database and relaxing it with the learned potential PET-OMat"}, "values": {"refractive_index_at_long_wavelengths": 2.3, "electronic_permittivity": 5.3, "refractive_index_at_589_nm": 2.81, "refractive_index_at_589_nm_by_polarisation": {"at 37° from a": 2.53, "at 21° from c": 2.79, "along b": 3.08}, "birefringence_at_long_wavelengths": 0.266, "birefringence_at_589_nm": 0.553, "abbe_number": null, "onset_of_direct_absorption_at_1_per_μm_eV": 1.78, "onset_above_band_gap_eV": 0.67, "onset_of_direct_absorption_at_10_per_μm_eV": 2.38, "direct_absorption_at_589_nm_per_μm": 3.5, "efficiency_of_an_ideal_solar_cell_0.5_μm_thick_by_direct_absorption_percent": 14.5}, "ground_state": {"method": "r²SCAN+rVV10", "program": "dft", "energy_above_hull_meV_per_atom": 19, "magnetic_order": "none"}, "notes_on_the_results": {"notes": ["Every transition is moved up by 0.24 eV, which makes the least direct gap 1.71 eV, as in HSE06. The band gap in HSE06 is 1.11 eV, and without phonons nothing is absorbed between the two.", "The transition across r²SCAN+rVV10's least direct gap, at a point near k = (0, 0.47, 0), is weak: its Kane energy 2|p|²/m is 0.45 eV, as a mean over polarisations. The first transition at that point whose mean Kane energy is 1 eV or more lies 0.80 eV higher.", "Some polarisation reaches 1 per μm at 1.72 eV, and at 2.16 eV all of them do, a spread of 0.44 eV. The first polarisation lies nearly perpendicular to the ab plane and the last perpendicular to the bc plane, 83° apart.", "Up to 9 eV, the mean ε₂, smoothed by 0.1 eV, has peaks of 7.5 at 3.1 eV and 3.6 at 5.0 eV.", "Light of 589 nm lies above the direct gap, so the index there is the real part of a complex one, which we haven't tested and which can change fast with the wavelength. The mean index rises by 0.2723 from 656 to 486 nm, for an Abbe number of 6.7, which doesn't count, since the crystal absorbs at or near those wavelengths.", "Sunlight (AM1.5G) offers 44.1 mA/cm² above the band gap of 1.11 eV, of which a film 500 nm thick on a mirror, with no reflection at its front, absorbs 19.8 by direct transitions. With only the radiative loss of a perfect absorber with that gap, a film's efficiency would be 14.5%. With so indirect a gap a real film also absorbs with a phonon's help, as silicon does, and could be far more efficient."]}, "run_times": {"this_property": ["HSE06 single point with band energies (6 atoms, 120 k-points, bands at 4 k-points): 19 s on 16 vCPUs (AMD EPYC).", "r²SCAN+rVV10 single point with independent-particle optics (6 atoms, 240 k-points, 120-point k-mesh for the optics, 56 bands, k·p interpolation between the k-points): 33 s on 4 vCPUs (Intel Xeon).", "r²SCAN+rVV10 single point with independent-particle optics (6 atoms, 240 k-points, 1 k-point for the optics, 10 empty bands): 23 s on 4 vCPUs (Intel Xeon).", "Together these used 8.8 vCPU-minutes."]}}